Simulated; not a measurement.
{"formula": "Ca2V2O7", "space_group": "C2/m", "property": "vacancy", "of": {"defect": "O vacancy", "site": ["O", "4i", 0.3864, 0, 0.7123], "charge": 0}, "method": {"name": "r²SCAN supercell, relaxed in a fixed cell", "program": "dft", "known_error": "In 25 pure metals the vacancy's energy was 0.3 eV from the measured one on average and up to 1.1 eV off, and O's in twelve oxides 0.8 eV and up to 1.9; no alloy or metallic compound was checked, and of magnetic compounds only two oxides, whose O vacancies were 0.3 and 0.9 eV too high."}, "notes": ["It is in a supercell of 88 atoms that repeats every 10.9 Å.", "In the compound the chemical potential of O is at most its element's, and wherever it is lower, the vacancy costs less by as much.", "Only the neutral defect was calculated, though in a crystal with a gap a charged one may cost less.", "An element's sites are numbered in the order in which the structure lists them.", "The remaining notes are on the crystal's structure and ground state.", "In our tests on thirteen oxides of pentavalent V, the gap in r²SCAN was from 13% narrower than the measured one to 30% wider, and more often wider."], "structure": {"cell": {"a": 7.221, "b": 9.262, "c": 4.951, "beta": 102.31}, "sites": [["Ca", "4g", 0, 0.3054, 0], ["V", "4i", 0.225, 0, 0.4105], ["O", "2c", 0, 0, 0.5], ["O", "4i", 0.3864, 0, 0.7123], ["O", "8j", 0.2408, 0.1503, 0.2227]], "relaxed_in": "r²SCAN", "starting_structure": "a calculated one from the Alexandria database"}, "values": {"formation_energy_with_its_atom_put_in_its_element_eV": 5.31, "the_same_with_no_atom_moved_eV": 5.67, "element_as": "O₂ molecules", "change_of_net_moment_muB": null}, "ground_state": {"method": "r²SCAN", "program": "dft", "energy_above_hull_meV_per_atom": 0, "magnetic_order": "none"}, "notes_on_the_results": {"notes": ["Of the sites that DFT relaxed, the cheapest is O2.", "Relaxing moves the nearest atom, V, by 0.21 Å outwards.", "Its spin is partly on one atom and partly spread over many, and no run began with those parts opposed, so its moment is unsure. The crystal's gap in r²SCAN is 3.61 eV, and the vacancy leaves 1.0 electrons in it, about 2.3 eV above the valence band, and 1.0 electrons in it, about 3.1 eV above the valence band.", "A learned potential (PET-OMat) gave DFT its first guesses, and found no other low minimum by pushing the atoms around this vacancy. A single point with spin on the lowest form without it kept its moment, but lay higher, so that form was also relaxed with spin. As its net moment died, it was relaxed again with that held at first. That gave the lowest form. Such a starting structure might lower another site too. Such a search can miss a still lower form. Also relaxed: O2 from its first guess, 0.12 eV higher (its largest move is O's 0.38 Å and its highest filled level lies about 3.0 eV above the valence band); O3, 0.17 eV higher (its largest move is O's 0.52 Å, its shortest new contact is Ca–O at 3.23 Å and its highest filled level lies about 2.9 eV above the valence band). Part of that comparison is only on the relaxation's coarser k-points. A further site was relaxed only with that potential, which puts O1 higher, though it can misrank them."]}, "run_times": {"this_property": ["The learned potential PET-OMat, relaxations of a supercell with a vacancy (87 atoms, 3 defect positions): 3.9 min on 16 vCPUs (AMD EPYC).", "r²SCAN relaxation in a fixed cell, 4 runs (87 atoms, 4 k-points): from 32 s (7 steps) to 63 s (11 steps) on 16 vCPUs, summing to 2.7 min.", "r²SCAN single point, 11 runs (87 atoms): from 14 s (4 k-points) to 40 s (18 k-points) on 16 vCPUs, summing to 5.2 min.", "r²SCAN single point, 2 runs (11 atoms): 7 s (32 k-points) and 11 s (144 k-points) on 4 vCPUs (AMD EPYC).", "r²SCAN relaxation in a fixed cell (87 atoms, 4 k-points, spin-polarised, 7 steps): 1.9 min on 16 vCPUs (Intel Xeon).", "r²SCAN relaxation in a fixed cell, 3 runs (4 k-points): from 2.1 min (87 atoms, spin-polarised, 2 steps) to 4.6 min (87 atoms, spin-polarised, 7 steps) on 4 vCPUs (Intel Xeon), summing to 8.9 min.", "r²SCAN single point, 7 runs (87 atoms, spin-polarised): from 2.6 min (4 k-points) to 28 min (18 k-points) on 4 vCPUs (Intel Xeon), summing to 62 min.", "Together these used 8.4 vCPU-hours.", "Its runs, timed or not, include those on the perfect crystal, but not any shared ones behind its element's energy."]}}